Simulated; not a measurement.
{"formula": "CsSnF3", "space_group": "Pnma", "property": "orbital make-up of the electronic states", "method": {"name": "r²SCAN, with Löwdin's projections of the states", "program": "our DFT code", "known_error": "In our tests on 61 crystals, our DFT code and VASP agreed within 0.05 eV on a centre and 1 point on a share nine times in ten, but another choice of orbitals often changes a share by 10 to 60% of itself, and typically moves a centre by 0.1 eV, or by 0.3 for an early metal's d and 0.7 for a metal's p."}, "notes": ["Our DFT code projects the states on free atoms' orbitals, made orthogonal by Löwdin's method, and our own script averages over energy, so counts and shares are approximate.", "A shell's centre is the mean energy of the middle 80% of its filled states, over all its element's atoms, and its marks are the means around their 10% and 90% points. Its count includes its share of the bonds, so a formally empty shell has one too.", "What a shell has below the lowest energy that is counted, as in the 2s bands of N, O and F, is left out, so its count can be short.", "Energies are from the valence-band top, and states are counted down to −12 eV, or −17 for Cs 5p and Sn 5s. A shell may have gaps between its marks, so its centre is a mean and needn't be a level. Weight in a distant band can pull a mark far out, and the centre too.", "The shares of the highest filled and the lowest empty state are means over any states that are degenerate with them. Those within 0.3 eV can differ, since a flatter band nearby can outweigh that state.", "The rest of the states lies in shells that aren't named, such as most elements' outer s, or in no orbital, as between the atoms. Most metals' empty p shells aren't projected on, so their neighbours' counts and shares take in part of that weight.", "The empty d shell of Cs isn't projected on, so the other atoms' shares take in part of that weight.", "These states are calculated without spin–orbit coupling, which would split Cs 5p and Sn 5p.", "The remaining notes are on the crystal's structure and ground state.", "The gap of a halide in r²SCAN is typically 25 to 35% too narrow, by our tests."], "structure": {"cell": {"a": 6.824, "b": 4.467, "c": 14.676}, "sites": [["Cs", "4c", 0.0408, 0.25, 0.1453], ["Sn", "4c", 0.451, 0.25, 0.8873], ["F", "4c", 0.0965, 0.25, 0.3663], ["F", "4c", 0.1879, 0.25, 0.9522], ["F", "4c", 0.2936, 0.25, 0.7688]], "relaxed_in": "r²SCAN", "starting_structure": "a measured one from the Crystallography Open Database"}, "values": {"filled_shells": {"Cs 5p": {"electrons_per_atom": 5.9, "centre_eV": -6.7, "lower_mark_eV": -7.0, "upper_mark_eV": -5.5}, "Sn 5s": {"electrons_per_atom": 1.6, "centre_eV": -3.2, "lower_mark_eV": -7.1, "upper_mark_eV": -0.2}, "Sn 5p": {"electrons_per_atom": 1.0, "centre_eV": -2.89, "lower_mark_eV": -5.6, "upper_mark_eV": -0.2}, "F 2p": {"electrons_per_atom": 5.7, "centre_eV": -3.48, "lower_mark_eV": -5.5, "upper_mark_eV": -2.6}}, "shares_within_0.3_eV_of_the_valence_band_top_percent": {"Sn 5s": 45, "F 2p": 30, "Sn 5p": 22, "the rest": 2}, "shares_within_0.3_eV_of_the_conduction_band_bottom_percent": {"Sn 5p": 76, "F 2p": 9, "Sn 5s": 1, "the rest": 14}, "shares_of_the_highest_filled_state_percent": {"Sn 5s": 45, "F 2p": 28, "Sn 5p": 25, "the rest": 2}, "shares_of_the_lowest_empty_state_percent": {"Sn 5p": 74, "F 2p": 8, "the rest": 18}}, "ground_state": {"method": "r²SCAN", "program": "our DFT code", "energy_above_hull_meV_per_atom": 10, "magnetic_order": "none"}, "notes_on_the_results": {"notes": ["The highest energy at which Cs 5p holds most of the states is −6.42 eV, with no empty range between that and the next filled states.", "The remaining notes are on the crystal's structure and ground state.", "The crystal's relaxation began in space group P2_1/c with 20 atoms in the primitive cell, and ended within 0.03 Å of the higher symmetry of space group Pnma."]}, "run_times": {"this_property": ["Our DFT code, r²SCAN single point with density of states (20 atoms, 72 k-points, 416-point k-mesh for the density of states): 41 s on 16 vCPUs (AMD EPYC)."]}}